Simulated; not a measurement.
{"formula": "RbHgGa2I8", "space_group": "P-3", "property": "refractive index and optical absorption", "method": {"name": "r²SCAN+rVV10 by independent particles, moved to HSE06's gap, without excitons, local fields, phonons or spin–orbit coupling", "program": "dft", "known_error": "We have no test on magnets, and in our tests on 54 other crystals with direct gaps over 1.2 eV, it missed the refractive index measured below the gap by 3% on average."}, "notes": ["In a magnet one shift for all transitions is crude, and those within an ion's own shell, which colour many such crystals, are missing. If p, d or f levels of Hg and I form a band edge, spin–orbit coupling mixes them, which can brighten a weak or forbidden transition, though not one that parity forbids.", "The onsets share the error of HSE06's gap. We have no test on such magnets, and in our tests on 44 magnetic insulators of 3d metals HSE06 missed the measured gap by 0.7 eV on average.", "The remaining notes are on the crystal's structure and ground state.", "r²SCAN+rVV10 can choose the wrong magnetic order, or give one to a crystal that really has none."], "caution": "Some of these results are doubtful; see the notes after them.", "structure": {"cell": {"a": 7.326, "c": 10.699}, "sites": [["Rb", "1a", 0, 0, 0], ["Hg", "1b", 0, 0, 0.5], ["Ga", "2d", "1/3", "2/3", 0.2378], ["I", "2d", "1/3", "2/3", -0.0007], ["I", "6g", -0.0062, 0.342, 0.3139]], "relaxed_in": "r²SCAN+rVV10", "starting_structure": "a calculated one from the Alexandria database"}, "values": {"refractive_index_at_long_wavelengths": 2.49, "electronic_permittivity": 6.29, "refractive_index_at_589_nm": 2.66, "refractive_index_at_589_nm_by_polarisation": {"across c": 2.75, "along c": 2.47}, "birefringence_at_long_wavelengths": 0.624, "birefringence_at_589_nm": 0.278, "abbe_number": null, "onset_of_direct_absorption_at_1_per_μm_eV": 0.72, "onset_above_band_gap_eV": 0.19, "onset_of_direct_absorption_at_10_per_μm_eV": 0.74, "direct_absorption_at_589_nm_per_μm": 2.8, "efficiency_of_an_ideal_solar_cell_0.5_μm_thick_by_direct_absorption_percent": 5.8}, "ground_state": {"method": "r²SCAN+rVV10", "program": "dft", "energy_above_hull_meV_per_atom": 72, "magnetic_order": "antiferromagnetic", "kind_of_order_is_decided_in_this_method": false}, "notes_on_the_results": {"notes": ["Every transition is moved up by 0.36 eV, which makes the least direct gap 0.72 eV, as in HSE06. The band gap in HSE06 is 0.52 eV, and without phonons nothing is absorbed between the two.", "The transition across r²SCAN+rVV10's least direct gap is weak: its Kane energy 2|p|²/m is 0.83 eV, as a mean over polarisations (0.00 across c and 2.5 along c). The first transition at that point whose mean Kane energy is 1 eV or more lies 1.33 eV higher. But absorption is strong just above that gap, so the transition across the least direct gap doesn't describe the edge.", "The polarisations' onsets lie close together: their spread, from where one reaches 1 per μm to where all do, is 0.01 eV.", "Up to 8 eV, the mean ε₂, smoothed by 0.1 eV, has peaks of 6.6 at 0.8 eV, 2.6 at 2.4 eV, 3.7 at 4.3 eV and 6.9 at 6.1 eV.", "Light of 589 nm lies above the direct gap, so the index there is the real part of a complex one, which we haven't tested and which can change fast with the wavelength. The mean index doesn't rise from 656 nm to 486, where it is 2.38 and 2.25, so it has no Abbe number.", "The mean indices, the absorption, its onsets and the efficiency are from n and k averaged over the three principal polarisations, whose permittivities are the eigenvalues of the complex tensor. The electronic permittivity is the mean of those eigenvalues in the static limit, and so needn't be the mean index squared. At 589 nm the three polarisations have indices of 2.47, 2.75 and 2.75, and coefficients 4πk/λ of 0.49, 3.9 and 3.9 per μm. Where the polarisations differ much, a real film or powder can be far from their mean, depending on its grains' size and orientation.", "Sunlight (AM1.5G) offers 66.1 mA/cm² above the band gap of 0.52 eV, of which a film 500 nm thick on a mirror, with no reflection at its front, absorbs 26.2 by direct transitions. With only the radiative loss of a perfect absorber with that gap, a film's efficiency would be 5.8%.", "At photon energies where a polarisation has a negative ε₁ and an ε₂ under 0.05, it reflects light and hardly absorbs it, so its k counts as zero in the absorption, the onsets and the efficiency.", "Where absorption is strong near so narrow a direct gap, a small error in that gap changes the index greatly, even at long wavelengths. So the index, the permittivity and any birefringence may be far off.", "The remaining notes are on the crystal's structure and ground state.", "The ground state's band edges weren't searched for again with spin–orbit coupling, so its gap with that may be too wide.", "In r²SCAN+rVV10, a gap as narrow as this crystal's is often half the real one, or less."]}, "run_times": {"this_property": ["HSE06 single point with band energies, 4 runs (24 atoms, 9 k-points, spin-polarised): from 2.2 min (bands at 5 k-points) to 6.1 min (bands at 21 k-points) on 32 vCPUs (Intel Xeon), summing to 15 min.", "r²SCAN+rVV10 single point with independent-particle optics (24 atoms, 96 k-points, 355 bands, k·p interpolation between the k-points, spin-polarised): 6.4 min on 16 vCPUs (Intel Xeon).", "r²SCAN+rVV10 single point with independent-particle optics (24 atoms, 96 k-points, 1 k-point for the optics, 34 empty bands, spin-polarised): 51 s on 16 vCPUs (AMD EPYC).", "Together these used 9.8 vCPU-hours."]}}